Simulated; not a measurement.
{"material": "amorphous Al₅₇Bi₄₃ oxide", "nominal_atomic_percent": {"Al": 22.8, "Bi": 17.2, "O": 60.0}, "how_its_cells_were_made": "The learned potential PET-MAD-S 1.6 cooled 6 melts of about 100 atoms (starting temperature 3400 to 4100 K) at 75 to 90 K/ps, with its pressure corrected to DFT's, to 45% of their starting temperature, and then to 300 K in a few ps. VASP, in r²SCAN+rVV10 without spin, then relaxed each glass's atoms and volume at 0 K. Springs kept the hot anions from pairing. So fast a quench leaves more disorder than a real glass has, and the composition may really crystallise or unmix.", "cell": "Number 5 of 6. One cell's values scatter about the glass's.", "atoms_in_the_cell": {"Al": 23, "Bi": 17, "O": 60}, "structure": {"method": "A learned potential's quench, last relaxed in r²SCAN+rVV10 by our DFT code.", "cubic_cell_side_angstrom": 11.012, "positions_angstrom": {"Al": [[4.6, 10.13, 7.95], [2.32, 10.38, 9.85], [8.87, 1.17, 10.69], [0.32, 8.41, 7.75], [3.94, 6.69, 2.99], [4.16, 7.79, 9.94], [10.64, 10.38, 9.31], [7.85, 5.06, 9.28], [8.06, 4.66, 4.45], [4.17, 4.87, 6.62], [3.54, 1.89, 10.03], [5.54, 10.47, 5.07], [9.39, 2.24, 8.28], [1.94, 8.48, 2.71], [0.55, 3.2, 9.84], [5.62, 3.43, 10.85], [0.07, 9.58, 4.72], [2.83, 0.05, 3.8], [6.29, 0.79, 9.44], [1.13, 4.85, 4.15], [6.99, 8.46, 3.51], [10.0, 6.83, 3.22], [2.08, 5.72, 8.77]], "Bi": [[4.72, 9.91, 1.15], [7.8, 8.75, 9.61], [2.93, 8.24, 6.09], [9.15, 9.72, 1.8], [9.78, 3.96, 1.69], [8.45, 10.69, 6.37], [7.09, 1.54, 2.65], [1.25, 1.1, 1.39], [2.61, 5.05, 0.76], [4.11, 3.25, 3.62], [1.88, 2.63, 7.08], [6.53, 6.23, 1.15], [6.69, 2.83, 6.65], [6.51, 6.9, 6.75], [10.5, 6.78, 10.72], [10.29, 5.41, 6.58], [10.31, 2.2, 4.75]], "O": [[8.73, 2.67, 3.42], [2.52, 1.78, 3.46], [9.37, 3.98, 5.42], [11.01, 6.15, 4.52], [3.27, 9.13, 10.65], [8.63, 7.96, 0.39], [1.19, 6.9, 7.86], [9.2, 10.45, 10.47], [6.73, 0.7, 5.36], [5.8, 4.92, 7.27], [7.84, 1.54, 9.34], [10.78, 6.1, 1.71], [10.1, 0.51, 8.1], [8.71, 5.38, 2.99], [0.92, 4.98, 9.87], [10.03, 2.34, 10.1], [3.27, 6.28, 9.93], [2.04, 2.39, 9.25], [6.59, 3.73, 4.68], [8.73, 1.06, 1.4], [6.62, 3.02, 1.21], [9.72, 10.74, 4.55], [9.94, 8.68, 8.83], [8.66, 7.98, 3.25], [0.78, 10.87, 10.62], [1.02, 3.09, 0.6], [10.82, 8.63, 6.13], [5.65, 7.41, 2.98], [9.12, 5.28, 10.52], [3.98, 3.36, 5.7], [5.62, 7.81, 10.96], [3.11, 0.75, 0.34], [4.16, 6.47, 5.91], [10.98, 3.25, 7.97], [1.05, 4.2, 5.78], [5.26, 2.21, 9.55], [8.02, 6.1, 5.54], [1.64, 10.36, 4.89], [7.1, 9.84, 2.36], [3.86, 3.4, 0.11], [4.64, 5.4, 1.82], [6.58, 9.05, 5.08], [2.37, 10.14, 2.32], [6.1, 10.86, 10.89], [1.26, 9.66, 8.56], [4.57, 10.97, 3.72], [7.8, 6.71, 8.58], [8.33, 3.84, 8.11], [8.73, 1.82, 6.53], [3.57, 0.24, 8.88], [2.87, 4.52, 7.76], [0.26, 3.63, 3.22], [2.75, 7.28, 1.73], [4.46, 8.41, 8.33], [6.37, 4.88, 10.25], [4.25, 10.05, 6.23], [0.23, 8.48, 3.23], [2.81, 5.1, 3.57], [3.09, 7.98, 4.02], [6.22, 10.75, 8.06]]}}, "density": {"method": "The volume that VASP's r²SCAN+rVV10 gave after the learned potential's quench.", "known_error": "It was 4% from the measured density (root mean square) in 45 oxide glasses and dense films.", "g_per_cm3": 6.38}, "thermal_conductivity": {"method": "Calculated by the harmonic theory of Allen and Feldman, in r²SCAN+rVV10 without spin, by our plane-wave PAW DFT code. That relaxed the cell's atoms again at its volume, to 0.003 eV/Å, and found its force constants by perturbation theory, at 500 eV and Γ. They were interpolated to 4×4×4 wavevectors, with the long-ranged forces of the Born charges. A mode's diffusivity sums its couplings to the others by the heat flux, and we gave that sum's delta function a Gaussian's standard deviation of 1.2 meV, which is four spacings of the lower half of the modes. The modes have Bose–Einstein statistics, and the structure is frozen at every temperature. Anharmonicity, the long free paths of sound waves, any electrons' heat and a film's interfaces are left out.", "known_error": "It usually reads low, and it failed its check on films. For about 55 bulk oxide glasses at room temperature, it gave a median 0.8 of the measured value, and 0.65 to 1.1 for eight in ten. About a quarter of those were measured as diffusivities, which we multiplied by our own heat capacities. For 19 oxide and nitride films the median was 0.8 too, but that range was 0.5 to 1.6, and it predicted the changes between one laboratory's films no better than assuming none. In–Zn and In–Ga–Zn oxides read 0.45 to 0.75, and no oxide of Hf or Zr could be checked. Other temperatures are nearly unchecked, and the cold values can be much lower still, as Si₃N₄'s was at 100 K.", "at_300_k_w_per_m_k": 0.702, "along_x_y_and_z_at_300_k_w_per_m_k": [0.777, 0.723, 0.607], "by_temperature_w_per_m_k": {"100 K": 0.317, "150 K": 0.461, "200 K": 0.569, "250 K": 0.646, "300 K": 0.702, "400 K": 0.773, "500 K": 0.813, "600 K": 0.837}}, "dielectric_response": {"method": "Perturbation theory in r²SCAN+rVV10 by our DFT code, on a shifted 2×2×2 mesh, with the ions' part from the harmonic modes at Γ. One soft mode can dominate that part in a cell.", "known_error": "These weren't themselves checked against measurements. In 356 oxide cells both constants were a median 2% above those of a method in VASP, whose static constant erred by about 25% against measured oxides. That one was 1.6 to 1.8 times too high for five of nine films with much La or Zr, and only 0.4 to 0.6 of the four highest measured constants, those of Nb₂O₅, SrTa₂O₆, LaLuO₃ and a bismuth borate.", "electronic_dielectric_constant": 4.13, "static_dielectric_constant": 22.0, "mean_born_charges_e": {"Al": 2.84, "Bi": 3.97, "O": -2.22}}, "run_times": ["r²SCAN+rVV10 relaxation, perturbation theory with a field and Allen–Feldman sums in our DFT code (100 atoms): 474 s on 16 vCPUs (AMD EPYC)."]}